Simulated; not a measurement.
{"formula": "Sr2OSe", "space_group": "P4/nmm", "property": "electric field gradients and quadrupole couplings", "method": {"name": "r²SCAN+rVV10", "program": "dft", "known_error": "In our tests on 74 crystals, 83 quadrupole couplings of various elements lay typically 10% from the measured ones, and within 25% four times in five, though small ones can be far off."}, "notes": ["The gradients are for atoms at rest. Vzz is the tensor's principal value of largest size. A coupling is the size of eQVzz/h, for the isotope's tabulated quadrupole moment Q (Stone, IAEA, INDC(NDS)-0833, 2021). A site's number counts its element's sites in the structure's order.", "The remaining notes are on the crystal's structure and ground state.", "The gap in r²SCAN+rVV10 is typically 20 to 30% too narrow, by our tests."], "values": {"sites": {"Sr1": {"Vzz_1e21_V_per_m2": 10.5, "asymmetry": 0.0, "isotope": "87Sr", "quadrupole_coupling_size_MHz": 77.1, "highest_NQR_line_MHz": 12.9}, "Sr2": {"Vzz_1e21_V_per_m2": -11.4, "asymmetry": 0.0, "isotope": "87Sr", "quadrupole_coupling_size_MHz": 83.9, "highest_NQR_line_MHz": 14.0}, "O": {"Vzz_1e21_V_per_m2": -0.91, "asymmetry": 0.0, "Vzz_axis": "along c (towards a neighbouring Sr)", "isotope": "17O", "quadrupole_coupling_size_MHz": 0.564, "highest_NQR_line_MHz": 0.169}, "Se": {"Vzz_1e21_V_per_m2": -2.7, "asymmetry": 0.0}}}, "structure": {"origin_choice": 2, "cell": {"a": 4.622, "c": 9.151}, "sites": [["Sr", "2a", 0.75, 0.25, 0], ["Sr", "2c", 0.25, 0.25, 0.3432], ["O", "2c", 0.25, 0.25, 0.0884], ["Se", "2c", 0.25, 0.25, 0.6902]], "relaxed_in": "r²SCAN+rVV10", "starting_structure": "a calculated one from the Alexandria database"}, "ground_state": {"method": "r²SCAN+rVV10", "program": "dft", "energy_above_hull_meV_per_atom": 71, "magnetic_order": "none"}, "notes_on_the_results": {"notes": ["By Löwdin's projections, O's p orbital along the axis of Vzz holds 1.68 electrons, and the two across it 1.66 each on average. These counts move charge from anions to cations, so they compare only between sites with like neighbours, and to about 0.03 electron. In our tests an imbalance of under 0.2 electron followed the gradient poorly."]}, "run_times": {"this_property": ["r²SCAN+rVV10 single point with electric field gradients (8 atoms, 192 k-points): 9 s on 4 vCPUs (AMD EPYC).", "r²SCAN+rVV10 single point (8 atoms, 192 k-points): 12 s on 4 vCPUs (AMD EPYC).", "Together these used 84 vCPU-seconds."]}}